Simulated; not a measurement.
{"formula": "Y6ZnTe5", "space_group": "C2/m", "property": "plasma frequency and Fermi velocity", "method": {"name": "r²SCAN+rVV10", "program": "The DFT code and BoltzTraP2 26.3.1", "known_error": "In our tests on 28 metals, its plasma frequencies missed the measured ones by 13% in the median and were mostly too high, most of all in the magnets Fe and FeSn, at 1.7 and 2.6 times the measured."}, "notes": ["BoltzTraP2 interpolated the bands from 1241 irreducible k-points. The sums over the Fermi surface are at 300 K, without spin–orbit coupling. The plasma frequency is Drude's, unscreened. All electrons are taken to have one mean free path λ, which isn't calculated. Correlations that make electrons heavier are left out."], "structure": {"cell": {"a": 7.503, "b": 12.961, "c": 7.482, "beta": 109.44}, "sites": [["Y", "4i", 0.2263, 0, 0.7609], ["Y", "8j", 0.2302, 0.1539, 0.2313], ["Zn", "2a", 0, 0, 0], ["Te", "2d", 0, 0.5, 0.5], ["Te", "4g", 0, 0.3356, 0], ["Te", "4h", 0, 0.1769, 0.5]], "relaxed_in": "r²SCAN+rVV10", "starting_structure": "a calculated one from the Alexandria database"}, "values": {"plasma_frequency_eV": 3.2, "rms_fermi_velocity_1e5_m_per_s": 5.57, "resistivity_times_mean_free_path_1e-16_ohm_m2": 27.2, "lowest_plasma_frequency_eV": 3.05, "highest_plasma_frequency_eV": 3.35, "resistivity_times_mean_free_path_along_best_axis_1e-16_ohm_m2": 24.6, "resistivity_times_mean_free_path_along_worst_axis_1e-16_ohm_m2": 30.7}, "ground_state": {"method": "r²SCAN+rVV10", "program": "dft", "energy_above_hull_meV_per_atom": 0, "magnetic_order": "none"}, "notes_on_the_results": {"notes": ["The plasma frequency is 3.35 eV along b, 3.20 at 14° from a and 3.05 at 14° from the normal to the ab plane, with a root mean square of 3.20. On their own k-mesh, these sums have 0.36 states per eV and atom at the Fermi level.", "The resistivity times λ is 24.6 × 10⁻¹⁶ Ω m² along b, 26.9 at 19° from a and 30.7 at 19° from the normal to the ab plane, with a harmonic mean of 27.2."]}, "run_times": {"this_property": ["r²SCAN+rVV10 single point with band energies, 7 runs (12 atoms, 135 k-points): from 16 s (bands at 75 k-points) to 72 s (bands at 1,241 k-points) on 16 vCPUs (AMD EPYC), summing to 3.7 min.", "BoltzTraP2, band interpolation and Boltzmann transport, 4 runs (12 atoms, 5 bands): from 3 s (75 irreducible k-points) to 7 s (1,241 irreducible k-points) on 4 vCPUs (AMD EPYC), summing to 16 s.", "Together these used 60 vCPU-minutes."]}}